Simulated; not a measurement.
{"formula": "Rb3Sc2PaTe6", "space_group": "C2/m", "property": "magnetic ground state among collinear orders", "method": {"name": "r²SCAN+rVV10", "program": "dft", "known_error": "On compounds of Ce, Yb and the actinides in our tests, it told rightly whether a magnet has a net moment or is an antiferromagnet in 29 of 41, and gave moments to 30 of 43 that have no magnetic order. Its competing phases and elements may have used any of our builds. Put on one zero, their energies agreed within 0.13 meV per atom in nine of ten, but about one magnetic run in fifty ended in another state."}, "notes": ["The moments are spins alone, and a site's is that within a sphere whose radius is about 0.4 of its atom's shortest bond.", "The values with spin–orbit coupling rest on a further run, with no atom moved and the spins started along c. All the others leave it out.", "Few compounds of Pa have been made, so a missing competing phase is likelier than usual.", "A partly filled 5f shell has several states in r²SCAN, and a calculation can end in one that is up to 0.1 eV per atom above the lowest, with another gap and another ranking of the magnetic orders. In our tests, r²SCAN's volumes for metals with moments on uranium, plutonium or americium ran from 6% too small to 15% too large.", "The fillings of the 5f orbitals in these states weren't compared, so some of the difference between them may not be a coupling of the spins.", "DFT can miss strong correlation in the 5f bands of protactinium, so the real states at the Fermi level may be quite different.", "r²SCAN+rVV10 can give a metal moments that are too large, or that the real one lacks, and can choose the wrong order."], "caution": "Some of these results are doubtful; see the notes after them.", "values": {"magnetic_order": "antiferromagnetic", "kind_of_order_is_decided_in_this_method": true, "net_moment_μB_per_formula_unit": 0.0, "site_moments_μB": {"Sc": [0.06, -0.06], "Pa": [1.29, -1.29]}, "with_spin_orbit": {"sizes_of_spin_moments_μB": {"Pa": 1.1}}, "without_it_on_the_same_k_points": {"sizes_of_spin_moments_μB": {"Pa": 1.3}}, "list_of_orders": [{"order": "the ground state's order (spins opposed in all of the Pa–Pa pairs at 7.58 Å and all at 8.83 Å)", "energy_meV_per_magnetic_atom": -45}, {"order": "spins opposed in all of the Pa–Pa pairs at 7.58 Å and none at 8.83 Å", "energy_meV_per_magnetic_atom": -43}, {"order": "spins opposed in half of the Pa–Pa pairs at 7.58 Å and none at 8.83 Å", "energy_meV_per_magnetic_atom": -41}, {"order": "spins opposed in half of the Pa–Pa pairs at 7.58 Å and all at 8.83 Å", "energy_meV_per_magnetic_atom": -38}, {"order": "parallel spins", "energy_meV_per_magnetic_atom": 0}]}, "structure": {"cell": {"a": 7.595, "b": 13.121, "c": 8.815, "beta": 106.69}, "sites": [["Rb", "2a", 0, 0, 0], ["Rb", "4g", 0, 0.338, 0], ["Sc", "4h", 0, 0.1679, 0.5], ["Pa", "2d", 0, 0.5, 0.5], ["Te", "4i", 0.2181, 0, 0.6959], ["Te", "8j", 0.2398, 0.3268, 0.6982]], "relaxed_in": "r²SCAN+rVV10", "starting_structure": "a calculated one from the Alexandria database"}, "ground_state": {"method": "r²SCAN+rVV10", "program": "dft", "energy_above_hull_meV_per_atom": 19}, "notes_on_the_results": {"notes": ["By their coarse meshes of k-points, the list's energies can be several meV off.", "The moments on protactinium are the spins alone, without the orbital moment, which opposes the spin and is usually as large or larger. The real moments on protactinium, and their order, may be quite different, and in many such metals they vanish.", "Spins are opposed in 2/3 of the Pa–Pa pairs at 7.59 Å and in all at 8.81 Å. With its spins parallel, the net moment is 2.00 μB per formula unit, which counts the spin outside the spheres too.", "This is the lowest state found from seven collinear starts. The list's distances and energies, per Pa, are from rougher runs with fewer k-points, on the structure relaxed from parallel spins. With the two compared states relaxed and with the full k-points, this state lies 45 meV per Pa below parallel spins. The list leaves out further states, from −1.4 up."]}}